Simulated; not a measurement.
{"formula": "Bi3ZrNbO9", "space_group": "P2_1", "property": "relaxed structure and formation energy", "method": {"name": "r²SCAN", "program": "dft", "known_error": "On oxides and halides in our tests, it missed measured formation enthalpies by 0.07 eV per atom and volumes by 1% on average. Its competing phases and elements may have used any of our builds. Put on one zero, their energies agreed within 0.13 meV per atom in nine of ten, but about one magnetic run in fifty ended in another state."}, "notes": ["A learned potential took the relaxation's first steps, and DFT finished it. No distortion of lower symmetry was looked for, except any that an order of spins or orbitals brings, so the crystal may be unstable against one.", "The values with spin–orbit coupling rest on a further run, with no atom moved. All the others leave it out. In our tests on four compounds of Pb, formation energies lay 0.12 eV per atom below measured enthalpies on average without the coupling, and 0.03 below with it.", "The hull is built from a list of measured and predicted phases of these elements, in the same method. Most of those were relaxed by a learned potential and then loosely by DFT, which in a few left the potential's cell as it was.", "In our tests the cohesive energies of 22 transition metals missed by 0.4 eV per atom on average, and a compound carries its elements' errors in proportion.", "Without spin–orbit coupling, which lowers free atoms of Tl, Pb, Bi and Po, the cohesive energy is too high.", "A label such as Bi1 counts that element's sites, in the structure's order.", "Our list of phases has no other structure of this formula, so none was compared.", "With spin–orbit coupling a gap in r²SCAN is usually too narrow, so it needn't be nearer the real one than the gap without."], "values": {"formation_energy_eV_per_atom": -2.248, "energy_above_hull_meV_per_atom": 5, "cohesive_energy_eV_per_atom": 5.43, "band_gap_eV": 3.31, "gap_is_direct": false, "least_direct_gap_eV": 3.47, "density_g_per_cm3": 7.95, "volume_Å3_per_atom": 14.25, "magnetic_order": "none", "formation_energy_with_spin_orbit_eV_per_atom": -2.145, "band_gap_with_spin_orbit_eV": 2.86, "least_direct_gap_with_spin_orbit_eV": 3.01, "dimensions_of_bonding": 3, "is_polar": true, "nearest_neighbours_Å": {"Nb–O": 1.83, "Zr–O": 1.98, "Bi–O": 2.15}, "neighbours": {"Bi1 and Bi3": "6 O at 2.15 to 2.71 Å", "Bi2": "8 O at 2.25 to 2.63 Å", "Zr": "6 O at 1.98 to 2.29 Å [ZrO₆ octahedron, uneven bonds, angles 77 to 104°]", "Nb": "6 O (5 at 1.83 to 2.07 and 1 at 2.37 Å) [NbO₆ octahedron, uneven bonds, angles 76 to 103°]", "O1": "1 Nb at 1.83 Å and 2 Bi at 2.57 and 2.68 Å", "O2 and O3": "1 Nb at 1.95 to 2.07 Å, 1 Zr at 2.05 to 2.17 Å (Nb–O–Zr 142°) and 2 Bi at 2.55 to 2.63 Å", "O4": "4 Bi (3 at 2.15 to 2.28 and 1 at 2.71 Å)", "O5": "4 Bi at 2.17 to 2.54 Å", "O6": "1 Zr at 1.98 Å and 2 Bi at 2.30 and 2.47 Å", "O7": "2 Bi at 2.25 and 2.29 Å, 1 Zr at 2.29 Å and 1 Nb at 2.37 Å", "O8 and O9": "1 Nb at 1.92 to 2.02 Å, 1 Zr at 2.04 to 2.15 Å (Nb–O–Zr 149 to 150°) and 1 Bi at 2.44 to 2.55 Å"}, "shortest_distances_of_other_pairs_Å": {"Bi–Nb": 3.32, "Bi–Zr": 3.36, "Bi–Bi": 3.56, "Zr–Nb": 3.89}, "lowest_mixture_of_other_formulas": [{"formula": "Bi3NbO7", "space_group": "P-1", "share_of_atoms": 0.786, "formation_energy_eV_per_atom": -1.846, "structure_is_by_analogy": true}, {"formula": "ZrO2", "space_group": "P2_1/c", "share_of_atoms": 0.214, "formation_energy_eV_per_atom": -3.742, "structure_is_from": "the Materials Project"}], "energy_above_that_mixture_meV_per_atom": 5}, "structure": {"cell": {"a": 5.5, "b": 5.569, "c": 13.308, "beta": 101.78}, "sites": [["Bi", "2a", 0.0132, 0, 0.095], ["Bi", "2a", 0.2584, 0.0152, 0.4969], ["Bi", "2a", 0.4248, 0.9689, 0.9002], ["Zr", "2a", 0.3341, 0.5731, 0.6727], ["Nb", "2a", 0.161, 0.5743, 0.3253], ["O", "2a", 0.0227, 0.5733, 0.1883], ["O", "2a", 0.0187, 0.8117, 0.6253], ["O", "2a", 0.0905, 0.2978, 0.6253], ["O", "2a", 0.2269, 0.7754, 0.9984], ["O", "2a", 0.2618, 0.2717, 1.0003], ["O", "2a", 0.3358, 0.6021, 0.8212], ["O", "2a", 0.338, 0.618, 0.5023], ["O", "2a", 0.3464, 0.89, 0.332], ["O", "2a", 0.467, 0.4039, 0.3306]], "relaxed_in": "r²SCAN", "before_relaxation": {"source": "a guess, made by putting other elements into another crystal's structure, and relaxing or resizing it with learned potentials", "space_group": "P2_1", "cell": {"a": 5.506, "b": 5.583, "c": 13.306, "beta": 101.77}, "sites": [["Bi", "2a", 0.0062, 0, 0.0978], ["Bi", "2a", 0.2528, 0.014, 0.4947], ["Bi", "2a", 0.4233, 0.9749, 0.901], ["Zr", "2a", 0.3339, 0.5727, 0.6713], ["Nb", "2a", 0.1625, 0.573, 0.3256], ["O", "2a", 0.0167, 0.5783, 0.1894], ["O", "2a", 0.0183, 0.8123, 0.6238], ["O", "2a", 0.0879, 0.2986, 0.6218], ["O", "2a", 0.2235, 0.777, 0.997], ["O", "2a", 0.2685, 0.2735, 0.9964], ["O", "2a", 0.3251, 0.5981, 0.8188], ["O", "2a", 0.3403, 0.6188, 0.5022], ["O", "2a", 0.3453, 0.8889, 0.3311], ["O", "2a", 0.4625, 0.4012, 0.3275]]}}, "notes_on_the_results": {"notes": ["Through their 6 O, Bi1 and Bi3 each share edges with 6 Bi, and corners with 2 Bi (Bi–O–Bi 115 to 117°), 1 Zr and 1 Nb. Through its 8 O, Bi2 shares faces with 1 Zr and 1 Nb, edges with 2 Bi, 2 Zr and 2 Nb, and corners with 2 Bi, 1 Zr and 1 Nb. Through its 6 O, Zr shares a face with 1 Bi, edges with 2 Bi, and corners with 3 Bi and 5 Nb. Through its 6 O, Nb shares a face with 1 Bi, edges with 2 Bi, and corners with 3 Bi and 5 Zr.", "The formation energy is relative to rhombohedral Bi, ω-Zr (lower in r²SCAN than its usual form), bcc Nb and O₂ molecules.", "The relaxed crystal is itself among the listed phases, one built by analogy with a form of Bi₃TiNbO₉.", "No moments survive from a start with parallel spins.", "The band gap is indirect, from a point near k = (0.26, 0, −0.24) to the zone-boundary point k = (0, 0, 0.5). The least direct gap lies at the zone-boundary point k = (0, 0, 0.5). Here k is in the reciprocal axes of the conventional cell.", "Without spin–orbit coupling, a wide gap in r²SCAN of an oxide of Bi is typically within about 10% of the measured edge of absorption."]}, "run_times": {"relaxation_and_ground_state": ["The learned potential PET-MAD, first guess at the structure, which DFT may not use (28 atoms): 12 s on 4 vCPUs (Intel Xeon).", "r²SCAN single point, 2 runs (28 atoms): 20 s (30 k-points, spin-polarised) and 28 s (112 k-points) on 16 vCPUs (AMD EPYC).", "r²SCAN single point (28 atoms, 16 k-points): 22 s on 4 vCPUs (AMD EPYC).", "r²SCAN relaxation (28 atoms, 30 k-points, 9 steps): 35 s on 16 vCPUs (AMD EPYC).", "r²SCAN single point with band energies, 2 runs (28 atoms, 30 k-points): 22 s (bands at 25 k-points) and 38 s (bands at 82 k-points) on 16 vCPUs (AMD EPYC).", "r²SCAN+SOC single point with band energies, 2 runs (28 atoms, 16 k-points): 37 s (with a search for the band edges over many further k-points) and 39 s (bands at 13 k-points) on 16 vCPUs (AMD EPYC).", "Together these used 61 vCPU-minutes."]}}